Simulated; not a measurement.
{"formula": "K3YNp2S6", "space_group": "C2/m", "property": "magnetic ground state among collinear orders", "method": {"name": "r²SCAN+rVV10", "program": "dft", "known_error": "On compounds of Ce, Yb and the actinides in our tests, it told rightly whether a magnet has a net moment or is an antiferromagnet in 29 of 41, and gave moments to 30 of 43 that have no magnetic order."}, "notes": ["The moments are spins alone, and a site's is that within a sphere whose radius is about 0.4 of its atom's shortest bond.", "The values with spin–orbit coupling rest on a further run, with no atom moved and the spins started along c. All the others leave it out. A small change in an actinide's spin doesn't show that the coupling matters little.", "A partly filled 5f shell has several states in r²SCAN, and a calculation can end in one that is up to 0.1 eV per atom above the lowest, with another gap and another ranking of the magnetic orders.", "The moments on neptunium are the spins alone, without the orbital moment, which opposes the spin and is usually as large or larger. The real moments on neptunium, and their order, may be quite different, or they may vanish.", "r²SCAN puts the filled 5f levels of neptunium too high and the empty ones too low, so the real gap may be much wider than r²SCAN's.", "With spin–orbit coupling a gap in r²SCAN+rVV10 is usually too narrow, so it needn't be nearer the real one than the gap without."], "caution": "Some of these results are doubtful; see the notes after them.", "structure": {"cell": {"a": 7.117, "b": 12.327, "c": 7.632, "beta": 108.11}, "sites": [["K", "2a", 0, 0, 0], ["K", "4g", 0, 0.3328, 0], ["Y", "2d", 0, 0.5, 0.5], ["Np", "4h", 0, 0.1666, 0.5], ["S", "4i", 0.2418, 0, 0.7065], ["S", "8j", 0.2324, 0.3364, 0.7065]], "relaxed_in": "r²SCAN+rVV10", "starting_structure": "a calculated one from the Alexandria database"}, "values": {"magnetic_order": "ferromagnetic", "kind_of_order_is_decided_in_this_method": false, "net_moment_μB_per_formula_unit": 8.0, "magnetisation_T": 0.29, "site_moments_μB": {"Np": 3.64}, "with_spin_orbit": {"sizes_of_spin_moments_μB": {"Np": 3.49}, "net_spin_moment_μB_per_formula_unit": 7.75}, "without_it_on_the_same_k_points": {"sizes_of_spin_moments_μB": {"Np": 3.64}, "net_spin_moment_μB_per_formula_unit": 8.0}, "list_of_orders": null}, "ground_state": {"method": "r²SCAN+rVV10", "program": "dft", "energy_above_hull_meV_per_atom": 0}, "notes_on_the_results": {"notes": ["The magnetic order is undecided, since the lowest states are too close to rank with confidence. One of them has opposed spins and no net moment, and the values are for another.", "This is the lowest state found from 12 collinear starts. With the full k-points, and relaxed only where that promised a gain, the best other state lies within 0.1 meV per Np of it. The gap depends on the order: in r²SCAN+rVV10 and on the same k-points, another state, with opposed spins and no net moment, has a gap that is 0.15 eV wider.", "The runs that ranked the magnetic orders may have filled the f orbitals differently, so the energies of the first, rougher runs aren't listed.", "A run with spin–orbit coupling can settle in several states, so it was started both afresh and from the saved density of a run without the coupling. The start from the density gives the values with the coupling, since it ended 171 meV per Np atom below the fresh start, which had a gap of 0.06 eV. These starts can't rule out a still lower state. Each run that read the density was on the DFT code, and its time includes a repeat of the run that saved it."]}}